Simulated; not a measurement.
{"formula": "Sr2ScTaO6", "space_group": "C2/m", "property": "large polarons", "method": {"name": "r²SCAN, by Fröhlich's model and Feynman's solution of it, from the band masses, the Born charges and the vibrations at Γ", "program": "dft", "known_error": "In our tests on six simple semiconductors and halides, the electrons' coupling lay within 20% of the value that follows from measurements in five (listed by Devreese, arXiv:cond-mat/0004497) and was half of it in CuCl (whose measured phonon we took from memory), and holes, edges of d or f bands and compounds of Pb, Bi or Po weren't tested."}, "notes": ["Spin–orbit coupling is left out. Where an edge is made of the levels of Ta, other than s levels, it can change that carrier's mass severalfold, and the other values change with the mass.", "Masses are in electron masses, at the polar phonons' energy from each band edge, and α is the Fröhlich coupling. The model leaves out short-range forces, which can trap a carrier whatever its α.", "Here k is in the reciprocal vectors of the cell that is given.", "The remaining notes are on the crystal's structure and ground state.", "In a wide-gap oxide of Ti, V, Nb, Ta, Mo or W, the gap in r²SCAN is typically 0 to 15% below the measured edge of absorption, by our tests."], "values": {"electron_frohlich_coupling": 2.52, "electron_polaron_binding_meV": 195, "electron_polaron_mass_m_e": 1.3, "hole_frohlich_coupling": null, "hole_polaron_binding_meV": null, "hole_polaron_mass_m_e": null, "mean_longitudinal_polar_phonon_meV": 74}, "structure": {"cell": {"a": 9.852, "b": 5.699, "c": 5.729, "beta": 125.45}, "sites": [["Sr", "4i", 0.2498, 0, 0.744], ["Sc", "2a", 0, 0, 0], ["Ta", "2d", 0, 0.5, 0.5], ["O", "4i", 0.257, 0, 0.1916], ["O", "8j", 0.035, 0.2557, 0.2923]], "relaxed_in": "r²SCAN", "starting_structure": "a calculated one from the Alexandria database"}, "ground_state": {"method": "r²SCAN", "program": "dft", "energy_above_hull_meV_per_atom": 0, "magnetic_order": "none"}, "notes_on_the_results": {"notes": ["ε∞ is 4.29 and ε₀ is 34.3, and 1/ε∞ − 1/ε₀, as a mean over directions, is 0.203. The longitudinal polar modes that screen most lie between 53 and 93 meV.", "Electrons, at Γ: the conductivity mass is 0.68, and α uses ⟨√m⟩² = 0.81. Summed over the polar modes, α is 2.52, and with a mean phonon of 74 meV the length √(ħ/2mω) is 7.9 Å. The polaron is bound by 195 meV, and its mass is 1.3. With the band's anisotropy, the coupling is taken to add to the polaron's mass as α = 3.05 would in a round band. By direction and band, the masses run from about 0.44 to 4.1 or more, so one mass stands for them only roughly.", "Holes, at the zone-boundary point k = (1, 0, 0): the conductivity mass is 2.2, and α uses ⟨√m⟩² = 2.9. Summed over the polar modes, α is 4.73, and with a mean phonon of 74 meV the length √(ħ/2mω) is 4.2 Å. The polaron is bound by 377 meV, and its mass is 18. With the band's anisotropy, the coupling is taken to add to the polaron's mass as α = 6.27 would in a round band. By direction and band, the masses run from about 1.4 to 38 or more, so one mass stands for them only roughly. The polaron's mass is unsure, since at so strong a coupling it rises steeply with any error in α, and the carrier may trap itself. None of these numbers for the holes counts as a value, since in r²SCAN another valley at the zone-boundary point k = (0.5, 0.5, −0.5), or a flat stretch of the band, lies within 0.05 eV of their edge, and the model leaves that out."]}, "run_times": {"this_property": ["r²SCAN DFPT Γ-point phonons, permittivity and Born charges with their ground state (10 atoms, 4×4×4 k-mesh, further k-points of its own for the field's response): 18 s on 16 vCPUs (AMD EPYC).", "r²SCAN single point with band energies, 5 runs (10 atoms, 4×4×4 k-mesh): from 6 s (bands at 7 k-points) to 15 s (bands at 105 k-points) on 4 vCPUs (AMD EPYC), summing to 50 s.", "Together these used 8.1 vCPU-minutes."]}}